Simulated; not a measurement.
{"step": "Ir(hfac)(CO)2* → Ir(hfac)(CO)* + CO*", "covered_by": "Si*, 12 in the cell, or 7.4 a nm²", "abbreviations": {"hfac": "hexafluoroacetylacetonate, C5HO2F6"}, "face": "Ir(111)", "about": "Part of a network of reactions for the thermal atomic layer deposition of Ir on itself. The slab was cut from the crystal at rev-vdW-DF2's lattice (a = 3.859 Å), and is 11.1 Å thick, with its lowest 67% of atoms held. In rev-vdW-DF2's tests of this slab with Cl, CO and an adatom, a finer k-mesh than the energies' moved an energy of adsorption by up to 0.02 eV (1.0%), a wider cell (where the site was the same) by 0.05 eV (2.3%), and more held layers by 0.06 eV (2.9%), where the percentages are of those energies' mean size.", "method": "Plane-wave PAW DFT in our DFT code. rev-vdW-DF2 made the structures and vibrations, from starts that learned potentials proposed, and r²SCAN+rVV10, optB88-vdW and RPBE are single points on those structures. optB88-vdW is close kin to rev-vdW-DF2, so their agreement shows little. RPBE has no dispersion, so it binds large fragments too weakly, to the slab and to each other. A star marks what is adsorbed. Energies are electronic, with no zero-point energy unless they say so. PET-MAD ran with D3 dispersion. The slab is Ir150, with its lowest 100 atoms held, in a cell of 1.61 nm² by 30 Å, with a dipole correction. Its k-mesh is 2×2 shifted for structures and 3×3 shifted for energies, which are extrapolated from a Gaussian smearing of 0.2 eV. Each energy had a search for lower electronic states. rev-vdW-DF2's also tested for a magnet, and the other methods have spin only where it found one. In a bond or a structure the slab's atoms are marked (s) and the layer's (l), and z is from the slab's highest atom under the layer alone. Atoms count as bonded within 1.22 times the sum of their covalent radii plus 0.1 Å, and hollows of different stacking aren't told apart. Wavenumbers are with the slab held still, so by the reduced mass the stretch of a bond to one of its atoms is too low, by up to about half where that atom is much the lighter. The layer is held still too, so the stretch of a heavy atom's bond to one of its light atoms can be several times too low. The layer serves as the surface. Its atoms stay near their places in the lowest arrangement found in which all touch the slab, and none of the slab's moves by over about 1.8 Å. Each energy is taken against that layer alone. Whatever the equation names is added to the whole layer. Whether such a layer would form, or last at a process's temperature, isn't tested here. Each reactant and product is at its lowest found, in a cell of its own with the whole layer.", "the_layer_alone_in_rev-vdW-DF2": {"copies_by_their_bonds": {"Si to 3 Ir": 12}, "contacts_of_bonding_length_between_copies": {"Si–Si": 10}}, "search": "The learned potential PET-MAD began 18 scans and 40 guesses with the bonds half made, and refined the lowest. DFT tried 2 of its lowest paths, and a lower one may exist. Moves between sites are taken to be faster than the step.", "known_errors": ["Against 15 barriers of small molecules on Ru, Rh, Ir and NiAl, derived from measurements (three are those of functionals that match molecular beams, one of them RPBE), the mean absolute error was 0.41 eV (46% of the mean size) in rev-vdW-DF2, 0.50 (55%) in r²SCAN+rVV10, 0.35 (39%) in optB88-vdW and 0.16 (18%) in RPBE. On average rev-vdW-DF2 put the 7 from the gas 0.56 eV (77%) too low, the 5 splittings on the surface 0.29 eV (31%) too low and the 3 recombinations 0.28 eV (22%) too high. In rev-vdW-DF2, 29 differences between them of over 0.2 eV (0.87 on average) were 58% off, and 86% had the right sign. So rev-vdW-DF2 missed our pass mark (0.2 eV and 25%, with differences under 50% off and 85% right in sign). RPBE met it. Trends between faces are barely tested. No measured case had a halogen, a precursor or a large ligand, or was on Mo or a silicide.", "In all 26 whole reactions that were checked against tabulated enthalpies (of metal halides, carbonyls and RuO₄), all four methods put the way from the gaseous precursor to the film too far uphill, by a mean 1.6 to 1.9 eV a molecule (47% to 57% of the mean size). Their spread doesn't show this error, and how it's shared among the steps is unknown.", "That check is of clean faces. Among spectators only two values were checked, water's binding among O on Ru and CO's barrier to burning among O on Rh (with 0.44 of a layer, against the measured 0.5), and the mean absolute error was 0.18 eV (20% of the mean size) in rev-vdW-DF2, 0.33 (37%) in r²SCAN+rVV10, 0.18 (21%) in optB88-vdW and 0.27 (30%) in RPBE. These are too few for a pass.", "A lower arrangement may exist. A fragment that is no step's reactant has seldom had such a start.", "Of 161 random states and tops on covered faces, a search twice as long from another seed found one lower by over 0.1 eV for 29 (18%), by 1.12 eV at most, and only a higher one for 25. It found one for 1 of the 2 that had none.", "In 14 random cases with no spin in the narrower cells, VASP's r²SCAN+rVV10 gave the saddles' heights over their two ends within 0.008 eV of this program's on average (1.0% of their mean size), and 0.04 eV at worst."], "outcome": "The top is a saddle that was converged on DFT's forces, with a negative curvature along its mode. DFT relaxations from its two sides gave the structures before and after it. Those could stop at 0.05 eV/Å, so either may be a shelf and no true minimum.", "top_above_the_reactants_eV": {"covered": {"r²SCAN+rVV10": 1.86, "optB88-vdW": 1.83, "RPBE": 1.49}, "clean": {"rev-vdW-DF2": 0.32, "r²SCAN+rVV10": 0.28, "optB88-vdW": 0.3, "RPBE": 0.22}}, "top_above_the_free_molecule_eV": {"covered": {"r²SCAN+rVV10": -2.51, "optB88-vdW": -1.65, "RPBE": 0.24, "signs": "differ, but only by RPBE's"}, "clean": {"rev-vdW-DF2": -2.53, "r²SCAN+rVV10": -3.34, "optB88-vdW": -2.54, "RPBE": 0.15}}, "rise_of_the_top_from_the_clean_face_eV": {"r²SCAN+rVV10": 0.83, "optB88-vdW": 0.89, "RPBE": 0.09, "signs": "agree"}, "rates": {"about": "By transition-state theory, at kT/h over the highest in free energy of the top and the two sides, with no tunnelling, diffusion or count of equivalent paths. Where two fragments meet, a constant is per site, and is to be multiplied by both coverages. The adsorbate's atoms vibrate harmonically on a rigid slab, with imaginary modes and those under 50 cm⁻¹ raised to that, which understates the entropy of what is loosely bound. They leave out the layer's own vibrations and the entropy of its arrangements. The products apart have no energy here, so no rise to them is counted.", "°C": [200, 300, 400], "forward": {"rev-vdW-DF2_zero_point_change_to_the_top_eV": -0.06, "rev-vdW-DF2_prefactor_over_the_top_at_300_°C_per_s": "1.1e+14", "log10_rate_constant_per_s": {"rev-vdW-DF2": [-4.5, -1.2, 1.2], "r²SCAN+rVV10": [-5.3, -1.9, 0.6], "optB88-vdW": [-4.9, -1.5, 0.8], "RPBE": [-1.4, 1.4, 3.3], "range": [3.9, 3.3, 2.7], "range_without_RPBE": [0.8, 0.7, 0.6]}}, "from_the_gas": {"about": "Of an ideal gas that is trapped at every collision, and then either leaves or takes this step, on 15 sites a nm².", "collisions_per_site_and_s_at_10_Pa": [3800.0, 3400.0, 3200.0], "log10_chance_per_collision": {"rev-vdW-DF2": [0.0, 0.0, 0.0], "r²SCAN+rVV10": [0.0, 0.0, 0.0], "optB88-vdW": [0.0, 0.0, 0.0], "RPBE": [-8.2, -7.8, -7.4], "range": [8.2, 7.8, 7.4], "range_without_RPBE": [0.0, 0.0, 0.0]}}}, "in_rev-vdW-DF2": {"apart": {"Ir(hfac)(CO)2*": "Ir to 1 Si; C to 1 Si (×2); O to 1 Si"}, "along_the_path": {"before": {"eV_against_the_top_on_the_structures_mesh": -0.59, "parting_Ir1–C2_Å": 2.0, "bonded": "Ir to 1 Si; C to 1 Si (×2); O to 1 Si"}, "top": {"eV_against_the_top_on_the_structures_mesh": 0.0, "parting_Ir1–C2_Å": 2.62, "bonded": "Ir to 2 Si; C to 1 Si (×2); O to 1 Si"}, "after": {"eV_against_the_top_on_the_structures_mesh": -0.96, "parting_Ir1–C2_Å": 3.7, "bonded": "Ir to 2 Si; C to 2 Si; C to 1 Si; O to 1 Si"}}, "at_the_top": {"bonds_to_the_slab_Å": {"Ir1–Si(l)": [2.33, 2.47], "C2–Si(l)": [1.87], "C8–Si(l)": [1.95], "O11–Si(l)": [1.63]}, "own_bonds_Å": {"C2–O3": 1.16, "Ir1–C4": 1.83, "C4–O5": 1.16, "O6–C7": 1.22, "C7–C8": 1.5, "Ir1–C10": 2.2, "C8–C10": 1.56, "C10–O11": 1.45, "C10–C12": 1.54, "C12–F13": 1.35, "C12–F14": 1.36, "C12–F15": 1.36, "C7–C16": 1.56, "C16–F17": 1.34, "C16–F18": 1.35, "C16–F19": 1.36}, "bader_charge_e": -2.62, "bader_charges_e": {"Ir1": -0.19, "C2": 0.54, "O3": -1.03, "C4": 1.0, "O5": -1.07, "O6": -1.07, "C7": 1.01, "C8": -0.6, "C10": 0.33, "O11": -1.33, "C12": 1.74, "F13": -0.63, "F14": -0.63, "F15": -0.62, "C16": 1.75, "F17": -0.63, "F18": -0.61, "F19": -0.64}, "work_function_eV": {"the_layer_alone": 5.2, "with_it": 5.56}, "wavenumbers_cm-1": "152i 25 31 39 45 54 63 69 71 86 95 106 118 132 140 160 197 209 216 242 264 273 290 311 390 396 406 452 477 480 481 520 527 539 552 596 663 683 737 756 814 835 925 952 1014 1051 1077 1082 1109 1133 1180 1205 1291 1689 1930 2015 2931", "structure_Å": "Ir1 0.00 0.00 2.96; C2 0.62 2.47 3.56; O3 0.75 2.80 4.67; C4 0.92 -0.25 4.53; O5 1.60 -0.34 5.46; O6 0.17 -2.99 4.02; C7 -1.03 -3.17 4.09; C8 -2.09 -2.27 3.55; H9 -3.09 -2.58 3.93; C10 -1.91 -0.74 3.77; O11 -3.08 -0.07 3.24; C12 -2.07 -0.45 5.28; F13 -1.91 0.86 5.56; F14 -1.18 -1.15 6.02; F15 -3.30 -0.80 5.73; C16 -1.54 -4.49 4.74; F17 -0.63 -5.47 4.67; F18 -1.83 -4.26 6.04; F19 -2.68 -4.93 4.14; Si(l) 1.93 -0.25 1.68; Si(l) 0.60 2.06 1.74; Si(l) -2.12 -2.66 1.64; Si(l) -3.40 0.00 1.64"}}, "notes": ["The two faces' tops are bound in unlike ways, so their difference includes a change of path."], "notes_on_the_results": {"doubts": ["Ir(hfac)(CO)2* moves an atom of the slab or the layer by 1.46 Å, so it doesn't simply lie on the face as that was cut."]}, "run_times": ["a search for a fragment's layers with the learned potential PET-MAD (179 atoms): 1,794 s on 16 vCPUs (AMD EPYC).", "anneals by molecular dynamics, and relaxations with a learned potential, and not DFT (162 atoms): 103 s on one shared H100.", "relaxations with a learned potential, and not DFT (162 atoms): 1 s on one shared H100.", "rev-vdW-DF2 relaxation of a slab in our DFT code, 4 runs (162 atoms): 174 to 242 s each on 16 vCPUs (AMD EPYC, Intel Xeon).", "a run of our DFT code that needed more memory, 3 runs (162 to 181 atoms): 248 to 461 s each on 16 vCPUs (AMD EPYC, Intel Xeon).", "rev-vdW-DF2 single point on a slab in our DFT code, with a search for lower electronic states, 3 runs (162 to 181 atoms): 625 to 1,292 s each on 32 vCPUs (AMD EPYC, Intel Xeon).", "a search for a fragment's poses with the learned potential PET-MAD (181 atoms): 4,191 s on 16 vCPUs (Intel Xeon).", "a search for a step's saddles with the learned potential PET-MAD (181 atoms): 4,368 s on 16 vCPUs (AMD EPYC).", "rev-vdW-DF2 search for a saddle and its ends in our DFT code, with the learned potential PET-MAD choosing the steps (181 atoms): 3,657 s on 16 vCPUs (AMD EPYC).", "r²SCAN+rVV10 single point on a slab in our DFT code, with a search for lower electronic states, 2 runs (162 to 181 atoms): 712 to 1,886 s each on 16 vCPUs (AMD EPYC, Intel Xeon).", "optB88-vdW single point on a slab in our DFT code, with a search for lower electronic states, 2 runs (162 to 181 atoms): 249 to 756 s each on 16 vCPUs (AMD EPYC, Intel Xeon).", "RPBE single point on a slab in our DFT code, with a search for lower electronic states, 2 runs (162 to 181 atoms): 132 to 212 s each on 16 vCPUs (AMD EPYC).", "rev-vdW-DF2 single point on a slab in our DFT code, with a search for lower electronic states (162 atoms): 105 s on 16 vCPUs (AMD EPYC).", "rev-vdW-DF2 force constants of an adsorbate by finite differences in our DFT code, 4 runs (181 atoms): 1,162 to 3,223 s each on 16 vCPUs (AMD EPYC, Intel Xeon)."]}